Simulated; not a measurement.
{"material": "amorphous SiO₂/largely crystalline HfO₂ with an oxide layer of 50% La and 50% W, at 10.9×10¹⁴ cations/cm²", "family": "thinner and thicker dipole layers between amorphous silica and largely crystalline hafnia", "design": {"dopant": "W", "codopant": "La", "share": 50, "cations": 12}, "added_cations_1e14_per_cm2": {"La": 5.44, "W": 5.44}, "method": "Learned potentials made this structure. NEP89 quenched the two films, and PET-MAD relaxed them, and then, with every mass set to 25 u, melted the middle of the stack at 5000 K, held it at 3200 K for 4.5 ps, cooled it to 1400 K in 9 ps and then to 100 K, and relaxed it. r²SCAN at 500 eV (PAW, Γ point, dipole correction) then relaxed it for up to 12 steps, towards 0.12 eV/Å. Atoms tagged 0 stayed where the potentials put them, and those tagged 2 moved as one body. The undoped stacks' and crystalline oxides' values were calculated beforehand in the DFT code, with the same PAW files. A threshold shift is the vacuum step of a blank, which is the same stack with a layer of HfO₂, less this stack's. The blank's layer has as many cations as this one. What HSE06 adds to the blank is taken from a blank with eight. No cell was tested for whether bonds still join the silica to the hafnia.", "check_against_measurements": "At this dose the method failed its check. With La, Al and Y, mean shifts from the blank were 0.37 V off, where predicting no shift gives 0.29, though the three came out in the measured order. From the stack with no layer, which wasn't the check's zero, they were 0.20 V off. The measured values were interpolated or scaled from other doses, and the other elements and quantities are unchecked at this one. Measured with La alone, in other stacks: −55 mV for each 10¹⁴/cm² (Suarez-Segovia et al., IEEE Electron Device Letters), and −0.35 V from a cap of unknown dose (Sato et al., VLSI Symposium 2008). No measured shift was compared for W.", "limits": "There is no silicon channel, gate metal or fixed charge, and the layer was put at the interface by hand. The potentials have no explicit long-range electrostatics. PET-MAD's energies favour large dipoles more than r²SCAN's do, so it probably exaggerates differences between layers. The slab's free faces can set its gap. The melt's height is fixed by an assumed volume for each oxide, which the added thickness mostly repeats.", "note": "This is one small glass. Its step scatters from glass to glass by 0.6 to 1.2 V, depending on the layer, so only the mean of many is a prediction. A state's shares are as the DFT code divides it among the atoms, and another division would give other shares.", "zero_of_the_shifts": "The blank only adds HfO₂ to HfO₂, which should shift nothing, yet its vacuum step lies 0.41 ± 0.05 V from that of the stack with no layer, for an unknown cause. So the zero of these shifts is unsure by about that much, and those from the blank were mostly more negative than the measured ones.", "threshold_shift_of_all_cells_V": {"mean": -0.725, "standard_error": 0.071, "cells": 125, "mean_from_the_stack_with_no_layer": -0.318}, "r2SCAN": {"vacuum_step_hafnia_less_silica_eV": -1.04, "slab_gap_eV": 3.091, "highest_filled_state_shares": {"O": 0.95, "Si": 0.0, "Hf": 0.04, "La": 0.0, "W": 0.0}, "lowest_empty_state_shares": {"O": 0.37, "Si": 0.0, "Hf": 0.06, "La": 0.02, "W": 0.56}, "threshold_shift_V": 0.028, "largest_force_left_eV_per_angstrom": 0.093, "dopants": {"La": {"effective_coordination_number": 6.4, "oxygen_bond_angstrom": 2.483, "share_of_its_oxygens_on_Si": 0.31, "share_of_its_oxygens_on_Hf": 0.37}, "W": {"effective_coordination_number": 4.93, "oxygen_bond_angstrom": 1.862, "share_of_its_oxygens_on_Si": 0.19, "share_of_its_oxygens_on_Hf": 0.42}}, "Si_O_Si_bridges": 42, "oxygens_on_one_Si": 12, "O_O_bonds": 0}, "structure_from_the_learned_potentials": {"cell_angstrom": [10.5, 10.5, 32.0], "elements": "O O Si O O O O O O Si Si O Si Si Si O O O Si O O O Si O O O Si Si O O Si O O O Si O Si O O Si O O O O O Si O Si O Si Si O O Si Si Si O O O O O Si O O O O Si Si O O O O Hf O O Hf Hf O O Hf O O O Hf O O O O O O O O O Hf O O O Hf Hf O O Hf O Hf O O Hf O Hf O Hf O O O Hf O Hf Hf O O O O O Hf Hf O Hf Hf Hf Hf O O O O O O Hf O O O O Hf O O La W O O La O O O La O O W W O O O O O O O O O O O O O O O W La O La W O W O O O La", "tags": "011110111000001011111011111000010110111000100010011000110110111011010101211221211111222112112222112221111222212121111222221121121111112211222222111111111111111111111111111111111111111", "positions_angstrom": [[4.499, 5.243, 8.123], [1.626, 8.503, 11.327], [4.841, 4.356, 12.276], [9.588, 9.01, 11.835], [5.315, 7.631, 14.363], [5.368, 9.921, 7.953], [6.011, 3.202, 12.426], [2.056, 2.492, 9.747], [4.022, 8.63, 12.263], [0.792, 3.009, 8.774], [7.914, 2.068, 6.499], [8.447, 5.785, 8.632], [2.76, 0.124, 5.759], [0.438, 2.083, 5.989], [7.727, 5.743, 10.066], [2.792, 8.955, 5.345], [7.304, 7.767, 12.69], [8.735, 6.664, 10.922], [4.484, 10.178, 16.121], [7.649, 4.246, 10.688], [9.72, 6.922, 13.393], [0.823, 3.657, 5.604], [3.173, 8.348, 10.858], [6.043, 0.973, 9.965], [2.782, 7.893, 14.729], [0.658, 0.45, 10.974], [2.748, 2.518, 13.28], [3.788, 9.513, 8.146], [1.086, 4.467, 8.055], [6.609, 2.054, 5.494], [2.963, 7.455, 6.176], [6.209, 6.318, 9.881], [4.731, 3.863, 5.869], [3.705, 1.434, 12.634], [4.678, 5.773, 9.675], [4.02, 1.155, 5.34], [6.456, 6.756, 13.66], [0.224, 4.516, 14.394], [7.481, 6.152, 14.73], [8.201, 5.135, 7.176], [9.337, 1.757, 5.746], [6.716, 5.608, 6.606], [1.296, 2.576, 12.405], [8.079, 3.522, 7.203], [2.84, 0.066, 7.378], [6.01, 0.874, 8.369], [4.46, 4.538, 10.715], [5.057, 2.26, 6.027], [9.622, 5.495, 6.405], [0.983, 2.021, 10.89], [0.6, 9.641, 11.946], [3.342, 8.028, 7.653], [1.396, 0.926, 5.299], [5.08, 5.308, 6.594], [4.059, 8.505, 13.887], [7.652, 3.445, 12.102], [7.493, 1.018, 7.69], [2.17, 2.307, 14.829], [3.541, 3.96, 13.159], [1.676, 6.366, 6.193], [3.637, 6.923, 10.226], [3.105, 7.512, 16.372], [10.256, 2.823, 10.051], [4.261, 6.503, 5.796], [3.529, 9.499, 9.774], [8.465, 1.228, 15.825], [0.707, 5.04, 6.542], [8.85, 7.629, 12.197], [0.707, 1.94, 7.571], [7.421, 2.553, 18.119], [5.08, 1.998, 7.64], [0.903, 10.127, 13.445], [9.071, 4.756, 25.162], [5.547, 10.359, 22.999], [9.295, 9.274, 15.33], [3.82, 2.17, 26.268], [7.32, 2.171, 26.27], [2.013, 2.373, 22.698], [5.568, 6.119, 26.643], [2.088, 9.043, 21.317], [2.072, 10.3, 22.983], [3.808, 10.471, 21.025], [9.112, 10.312, 23.077], [7.342, 6.338, 22.542], [0.316, 8.893, 24.886], [9.072, 3.314, 26.692], [3.819, 8.892, 24.883], [0.238, 10.375, 21.06], [3.924, 2.594, 21.008], [3.823, 6.171, 24.684], [5.378, 3.795, 19.486], [5.529, 6.616, 18.746], [7.314, 8.891, 24.885], [9.064, 10.005, 25.17], [7.317, 6.172, 24.684], [9.065, 0.871, 26.642], [2.033, 5.055, 22.86], [0.27, 6.309, 22.495], [5.567, 10.009, 25.172], [7.324, 3.642, 24.876], [2.068, 3.312, 26.686], [9.058, 8.925, 21.071], [5.526, 2.472, 22.885], [2.158, 3.959, 21.059], [9.064, 7.57, 22.529], [0.32, 6.173, 24.683], [5.572, 4.759, 25.161], [5.568, 0.874, 26.649], [0.316, 7.416, 26.272], [5.57, 7.543, 22.84], [3.818, 7.417, 26.272], [0.51, 7.724, 20.815], [9.063, 8.56, 26.697], [3.568, 6.039, 16.653], [6.866, 8.038, 18.724], [3.775, 7.916, 21.036], [4.312, 5.137, 18.302], [0.318, 2.169, 26.266], [2.067, 6.117, 26.639], [3.822, 3.641, 24.874], [2.068, 0.87, 26.639], [0.315, 0.922, 24.683], [5.666, 4.982, 23.044], [7.37, 1.091, 22.583], [7.314, 7.416, 26.274], [9.074, 2.267, 22.383], [0.294, 1.213, 22.611], [2.067, 10.004, 25.167], [5.517, 9.064, 21.374], [3.784, 6.548, 22.617], [5.737, 9.536, 19.329], [3.885, 3.213, 17.188], [9.061, 5.137, 23.04], [1.627, 9.781, 19.201], [3.825, 0.922, 24.685], [2.067, 8.56, 26.695], [3.736, 1.258, 22.597], [0.3, 5.011, 20.852], [7.315, 0.922, 24.686], [0.32, 3.642, 24.872], [5.565, 8.563, 26.701], [2.071, 4.756, 25.161], [9.068, 6.119, 26.641], [5.57, 3.316, 26.687], [5.814, 0.688, 12.142], [5.562, 3.761, 21.451], [2.008, 7.591, 22.817], [6.977, 10.103, 14.082], [1.004, 9.688, 15.692], [7.119, 4.821, 21.12], [0.816, 1.078, 17.179], [8.631, 3.948, 15.767], [0.336, 6.562, 18.683], [3.264, 0.583, 16.624], [8.642, 5.043, 18.466], [9.377, 5.63, 14.699], [2.287, 2.457, 16.816], [6.758, 2.245, 20.862], [8.175, 1.93, 12.311], [5.869, 0.377, 16.532], [2.503, 5.024, 19.274], [1.174, 3.762, 16.999], [4.292, 9.999, 14.482], [4.049, 5.016, 21.29], [7.266, 8.759, 16.89], [7.435, 10.185, 21.18], [2.423, 1.95, 18.744], [9.571, 1.079, 19.033], [1.672, 7.837, 17.066], [8.507, 4.271, 13.189], [0.758, 2.33, 20.542], [6.086, 4.738, 16.934], [7.723, 10.099, 15.676], [9.744, 2.367, 14.119], [4.21, 8.676, 16.742], [8.934, 3.338, 20.346], [7.658, 4.075, 17.294], [9.851, 6.385, 16.196], [0.822, 0.904, 19.187], [7.101, 7.702, 20.869], [8.948, 8.149, 19.175], [5.612, 5.678, 12.79], [4.999, 1.408, 18.972]]}, "structure_after_r2SCAN": {"cell_angstrom": [10.5, 10.5, 32.0], "elements": "O O Si O O O O O O Si Si O Si Si Si O O O Si O O O Si O O O Si Si O O Si O O O Si O Si O O Si O O O O O Si O Si O Si Si O O Si Si Si O O O O O Si O O O O Si Si O O O O Hf O O Hf Hf O O Hf O O O Hf O O O O O O O O O Hf O O O Hf Hf O O Hf O Hf O O Hf O Hf O Hf O O O Hf O Hf Hf O O O O O Hf Hf O Hf Hf Hf Hf O O O O O O Hf O O O O Hf O O La W O O La O O O La O O W W O O O O O O O O O O O O O O O W La O La W O W O O O La", "tags": "011110111000001011111011111000010110111000100010011000110110111011010101211221211111222112112222112221111222212121111222221121121111112211222222111111111111111111111111111111111111111", "positions_angstrom": [[4.499, 5.243, 8.123], [1.588, 8.516, 11.319], [4.758, 4.392, 12.257], [9.526, 9.005, 11.741], [5.268, 7.694, 14.326], [5.368, 9.921, 7.953], [5.926, 3.242, 12.418], [2.04, 2.478, 9.745], [4.008, 8.658, 12.2], [0.792, 3.009, 8.774], [7.914, 2.068, 6.499], [8.447, 5.785, 8.632], [2.76, 0.124, 5.759], [0.438, 2.083, 5.989], [7.67, 5.746, 10.034], [2.792, 8.955, 5.345], [7.241, 7.784, 12.632], [8.678, 6.633, 10.91], [4.392, 10.237, 16.027], [7.533, 4.234, 10.607], [9.675, 6.941, 13.326], [0.823, 3.657, 5.604], [3.127, 8.358, 10.83], [6.031, 0.992, 9.952], [2.699, 7.934, 14.597], [0.606, 0.439, 10.9], [2.645, 2.563, 13.208], [3.788, 9.513, 8.146], [1.086, 4.467, 8.055], [6.609, 2.054, 5.494], [2.963, 7.455, 6.176], [6.166, 6.355, 9.859], [4.731, 3.863, 5.869], [3.577, 1.476, 12.543], [4.641, 5.792, 9.664], [4.02, 1.155, 5.34], [6.385, 6.79, 13.612], [0.155, 4.497, 14.259], [7.417, 6.152, 14.653], [8.201, 5.135, 7.176], [9.337, 1.757, 5.746], [6.716, 5.608, 6.606], [1.193, 2.599, 12.354], [8.079, 3.522, 7.203], [2.84, 0.066, 7.378], [6.01, 0.874, 8.369], [4.399, 4.555, 10.69], [5.057, 2.26, 6.027], [9.622, 5.495, 6.405], [0.934, 2.005, 10.853], [0.526, 9.647, 11.886], [3.342, 8.028, 7.653], [1.396, 0.926, 5.299], [5.08, 5.308, 6.594], [4.008, 8.546, 13.82], [7.552, 3.46, 12.031], [7.493, 1.018, 7.69], [2.067, 2.321, 14.741], [3.442, 4.0, 13.121], [1.676, 6.366, 6.193], [3.58, 6.933, 10.196], [3.005, 7.55, 16.23], [10.226, 2.817, 10.013], [4.261, 6.503, 5.796], [3.498, 9.515, 9.76], [8.43, 1.188, 15.741], [0.707, 5.04, 6.542], [8.785, 7.638, 12.146], [0.707, 1.94, 7.571], [7.284, 2.638, 17.929], [5.08, 1.998, 7.64], [0.766, 10.183, 13.381], [8.95, 4.938, 24.95], [5.428, 10.521, 22.779], [9.178, 9.214, 15.218], [3.699, 2.351, 26.055], [7.199, 2.352, 26.057], [1.885, 2.508, 22.494], [5.448, 6.3, 26.43], [1.988, 9.124, 21.12], [1.947, 10.438, 22.76], [3.705, 10.555, 20.821], [9.008, 10.472, 22.879], [7.234, 6.464, 22.331], [0.195, 9.074, 24.674], [8.952, 3.495, 26.479], [3.698, 9.073, 24.671], [0.12, 10.46, 20.847], [3.787, 2.69, 20.801], [3.703, 6.352, 24.472], [5.275, 3.859, 19.284], [5.388, 6.673, 18.58], [7.193, 9.072, 24.672], [8.943, 10.186, 24.957], [7.197, 6.353, 24.472], [8.944, 1.052, 26.429], [1.926, 5.188, 22.641], [0.153, 6.429, 22.279], [5.446, 10.19, 24.96], [7.203, 3.823, 24.663], [1.948, 3.493, 26.473], [8.966, 9.004, 20.81], [5.374, 2.654, 22.702], [2.011, 4.047, 20.873], [8.955, 7.7, 22.307], [0.199, 6.354, 24.47], [5.451, 4.94, 24.948], [5.448, 1.055, 26.436], [0.196, 7.597, 26.06], [5.461, 7.704, 22.647], [3.697, 7.598, 26.06], [0.411, 7.805, 20.61], [8.943, 8.741, 26.484], [3.475, 6.077, 16.473], [6.742, 8.072, 18.54], [3.673, 8.003, 20.823], [4.186, 5.201, 18.146], [0.197, 2.35, 26.054], [1.947, 6.298, 26.426], [3.701, 3.822, 24.662], [1.947, 1.051, 26.427], [0.195, 1.103, 24.47], [5.496, 5.168, 22.823], [7.268, 1.187, 22.373], [7.194, 7.597, 26.061], [8.945, 2.394, 22.16], [0.162, 1.337, 22.392], [1.947, 10.185, 24.955], [5.41, 9.177, 21.174], [3.697, 6.656, 22.394], [5.656, 9.604, 19.129], [3.76, 3.3, 17.045], [8.944, 5.287, 22.84], [1.515, 9.86, 18.989], [3.705, 1.103, 24.472], [1.947, 8.74, 26.482], [3.605, 1.369, 22.379], [0.16, 5.079, 20.66], [7.194, 1.103, 24.473], [0.199, 3.823, 24.66], [5.444, 8.744, 26.489], [1.951, 4.937, 24.948], [8.947, 6.3, 26.428], [5.45, 3.497, 26.475], [5.688, 0.714, 12.101], [5.429, 3.872, 21.257], [1.909, 7.716, 22.617], [6.921, 10.142, 13.928], [0.859, 9.696, 15.614], [7.006, 4.881, 20.954], [0.713, 1.152, 16.996], [8.535, 3.938, 15.62], [0.261, 6.525, 18.49], [3.242, 0.688, 16.6], [8.464, 5.13, 18.285], [9.315, 5.612, 14.583], [2.164, 2.54, 16.691], [6.611, 2.305, 20.681], [8.076, 1.948, 12.241], [5.812, 0.399, 16.385], [2.34, 5.124, 19.08], [1.052, 3.851, 16.858], [4.2, 10.056, 14.39], [3.925, 5.111, 21.05], [7.109, 8.726, 16.688], [7.339, 10.248, 21.004], [2.252, 2.055, 18.613], [9.428, 1.124, 18.825], [1.571, 7.849, 16.925], [8.427, 4.309, 13.075], [0.591, 2.399, 20.366], [5.924, 4.802, 16.724], [7.628, 10.093, 15.538], [9.64, 2.349, 14.006], [4.075, 8.736, 16.626], [8.774, 3.383, 20.102], [7.499, 4.159, 17.098], [9.802, 6.345, 16.093], [0.681, 0.966, 19.016], [6.987, 7.761, 20.661], [8.835, 8.234, 18.954], [5.505, 5.732, 12.753], [4.903, 1.477, 18.772]]}, "run_times": ["melt and quench of 2 cells with the learned potential PET-MAD, 64 runs (183 atoms): 2,870 to 6,989 s each on 4 vCPUs (AMD EPYC, Intel Xeon).", "r²SCAN relaxation, 127 runs (183 atoms): 169 to 1,057 s each on 16 vCPUs (AMD EPYC, Intel Xeon).", "HSE06 single point, 3 runs (183 atoms): 567 to 1,254 s each on 16 vCPUs (AMD EPYC, Intel Xeon)."]}